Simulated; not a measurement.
{"series": "Responses to fields and strains: ZrO2 with 2 N on anion sites and 1 anion vacancy, in a cell of 32 formula units, as a (001) film", "what_changes": "the strain", "about": "These values are gathered from the members' own records, and the series may have further members that aren't given here. A pair of members is compared in the methods that have both. The methods disagree on it if two put it in opposite orders, each by more than any stated margin, and it's otherwise too close to tell if one is within that margin. Signs are counted likewise. A percentage is null where the mean size is within the margin. Agreement between methods doesn't show that they're right.", "quantities": [{"quantity": "the polar phase's static permittivity normal to the film", "methods_and_checks": ["DFT, for one domain at 0 K, from structures that the learned potential PET-MAD proposed. Each functional has its own relaxations. Against measurements, the static permittivity of stress-free cells in r²SCAN+rVV10 had errors of −31 to +145% (8 values) in HfO2 and its alloys and −11 to +27% (6 values) in ZrO2 and its alloys."], "members": [{"member": "-2%", "r²SCAN+rVV10": 26.7, "r²SCAN": 27.2, "PBEsol": 27.5, "LDA": 26.4}, {"member": "0%", "r²SCAN+rVV10": 27.3, "r²SCAN": 28.1, "PBEsol": 28.0, "LDA": 26.4}, {"member": "2%", "r²SCAN+rVV10": 29.0, "r²SCAN": 30.1, "PBEsol": 29.8, "LDA": 27.4}], "agreement": {"margin": 0.3, "all methods": {"on_each_member's_sign": {"agree": 3, "disagree": 0}, "on_each_pair's_order": {"agree": 2, "disagree": 0, "too_close_to_tell": 1}}, "r²SCAN against r²SCAN+rVV10": {"on_each_member's_sign": {"agree": 3, "disagree": 0}, "on_each_pair's_order": {"agree": 3, "disagree": 0}, "mean_difference": 0.8, "mean_absolute_difference_as_percent_of_the_mean_size": 2.9, "mean_absolute_difference_in_changes_between_members_as_percent_of_their_mean_size": 26.1}, "PBEsol against r²SCAN+rVV10": {"on_each_member's_sign": {"agree": 3, "disagree": 0}, "on_each_pair's_order": {"agree": 3, "disagree": 0}, "mean_difference": 0.767, "mean_absolute_difference_as_percent_of_the_mean_size": 2.8, "mean_absolute_difference_in_changes_between_members_as_percent_of_their_mean_size": 4.3}, "LDA against r²SCAN+rVV10": {"on_each_member's_sign": {"agree": 3, "disagree": 0}, "on_each_pair's_order": {"agree": 2, "disagree": 0, "too_close_to_tell": 1}, "mean_difference": -0.933, "mean_absolute_difference_as_percent_of_the_mean_size": 3.4, "mean_absolute_difference_in_changes_between_members_as_percent_of_their_mean_size": 56.5}}}, {"quantity": "the polar phase's e33, in C/m²", "methods_and_checks": ["DFT, for one domain at 0 K, from structures that the learned potential PET-MAD proposed. Each functional has its own relaxations. Signs are for an axis along the polarisation, as counted from the fluorite structure. This quantity wasn't checked against measurements in HfO2 or ZrO2."], "members": [{"member": "-2%", "r²SCAN+rVV10": -0.61, "r²SCAN": -0.4, "PBEsol": -0.55, "LDA": -0.81}, {"member": "0%", "r²SCAN+rVV10": -1.26, "r²SCAN": -1.1, "PBEsol": -1.19, "LDA": -1.39}, {"member": "2%", "r²SCAN+rVV10": -1.87, "r²SCAN": -1.77, "PBEsol": -1.81, "LDA": -1.94}], "agreement": {"margin": 0.015, "all methods": {"on_each_member's_sign": {"agree": 3, "disagree": 0}, "on_each_pair's_order": {"agree": 3, "disagree": 0}}, "r²SCAN against r²SCAN+rVV10": {"on_each_member's_sign": {"agree": 3, "disagree": 0}, "on_each_pair's_order": {"agree": 3, "disagree": 0}, "mean_difference": 0.157, "mean_absolute_difference_as_percent_of_the_mean_size": 12.6, "mean_absolute_difference_in_changes_between_members_as_percent_of_their_mean_size": 8.7}, "PBEsol against r²SCAN+rVV10": {"on_each_member's_sign": {"agree": 3, "disagree": 0}, "on_each_pair's_order": {"agree": 3, "disagree": 0}, "mean_difference": 0.0633, "mean_absolute_difference_as_percent_of_the_mean_size": 5.1, "mean_absolute_difference_in_changes_between_members_as_percent_of_their_mean_size": 0.8}, "LDA against r²SCAN+rVV10": {"on_each_member's_sign": {"agree": 3, "disagree": 0}, "on_each_pair's_order": {"agree": 3, "disagree": 0}, "mean_difference": -0.133, "mean_absolute_difference_as_percent_of_the_mean_size": 10.7, "mean_absolute_difference_in_changes_between_members_as_percent_of_their_mean_size": 10.3}}}, {"quantity": "the polar phase's d33 with its plane clamped, in pm/V", "methods_and_checks": ["DFT, for one domain at 0 K, from structures that the learned potential PET-MAD proposed. Each functional has its own relaxations. Signs are for an axis along the polarisation, as counted from the fluorite structure. This quantity wasn't checked against measurements in HfO2 or ZrO2."], "members": [{"member": "-2%", "r²SCAN+rVV10": -1.46, "r²SCAN": -0.96, "PBEsol": -1.37, "LDA": -1.91}, {"member": "0%", "r²SCAN+rVV10": -3.26, "r²SCAN": -2.82, "PBEsol": -3.19, "LDA": -3.59}, {"member": "2%", "r²SCAN+rVV10": -5.29, "r²SCAN": -4.98, "PBEsol": -5.31, "LDA": -5.51}], "agreement": {"margin": 0.05, "all methods": {"on_each_member's_sign": {"agree": 3, "disagree": 0}, "on_each_pair's_order": {"agree": 3, "disagree": 0}}, "r²SCAN against r²SCAN+rVV10": {"on_each_member's_sign": {"agree": 3, "disagree": 0}, "on_each_pair's_order": {"agree": 3, "disagree": 0}, "mean_difference": 0.417, "mean_absolute_difference_as_percent_of_the_mean_size": 12.5, "mean_absolute_difference_in_changes_between_members_as_percent_of_their_mean_size": 5.0}, "PBEsol against r²SCAN+rVV10": {"on_each_member's_sign": {"agree": 3, "disagree": 0}, "on_each_pair's_order": {"agree": 3, "disagree": 0}, "mean_difference": 0.0467, "mean_absolute_difference_as_percent_of_the_mean_size": 1.8, "mean_absolute_difference_in_changes_between_members_as_percent_of_their_mean_size": 2.9}, "LDA against r²SCAN+rVV10": {"on_each_member's_sign": {"agree": 3, "disagree": 0}, "on_each_pair's_order": {"agree": 3, "disagree": 0}, "mean_difference": -0.333, "mean_absolute_difference_as_percent_of_the_mean_size": 10.0, "mean_absolute_difference_in_changes_between_members_as_percent_of_their_mean_size": 6.0}}}, {"quantity": "the monoclinic phase's static permittivity normal to the film, with its long axis (when stress-free) along the film's normal and its twofold axis in the film's plane", "methods_and_checks": ["DFT, for one domain at 0 K, from structures that the learned potential PET-MAD proposed. Each functional has its own relaxations. Against measurements, the static permittivity of stress-free cells in r²SCAN+rVV10 had errors of −31 to +145% (8 values) in HfO2 and its alloys and −11 to +27% (6 values) in ZrO2 and its alloys."], "members": [{"member": "-2%", "r²SCAN+rVV10": 16.4, "r²SCAN": 16.7, "PBEsol": 16.9, "LDA": 16.1}, {"member": "0%", "r²SCAN+rVV10": 16.8, "r²SCAN": 17.3, "PBEsol": 17.5, "LDA": 16.5}], "agreement": {"margin": 0.2, "all methods": {"on_each_member's_sign": {"agree": 2, "disagree": 0}, "on_each_pair's_order": {"agree": 1, "disagree": 0}}, "r²SCAN against r²SCAN+rVV10": {"on_each_member's_sign": {"agree": 2, "disagree": 0}, "on_each_pair's_order": {"agree": 1, "disagree": 0}, "mean_difference": 0.4, "mean_absolute_difference_as_percent_of_the_mean_size": 2.4, "mean_absolute_difference_in_changes_between_members_as_percent_of_their_mean_size": 50.0}, "PBEsol against r²SCAN+rVV10": {"on_each_member's_sign": {"agree": 2, "disagree": 0}, "on_each_pair's_order": {"agree": 1, "disagree": 0}, "mean_difference": 0.6, "mean_absolute_difference_as_percent_of_the_mean_size": 3.6, "mean_absolute_difference_in_changes_between_members_as_percent_of_their_mean_size": 50.0}, "LDA against r²SCAN+rVV10": {"on_each_member's_sign": {"agree": 2, "disagree": 0}, "on_each_pair's_order": {"agree": 1, "disagree": 0}, "mean_difference": -0.3, "mean_absolute_difference_as_percent_of_the_mean_size": 1.8, "mean_absolute_difference_in_changes_between_members_as_percent_of_their_mean_size": 0.0}}}, {"quantity": "the tetragonal phase's static permittivity normal to the film, with its fourfold axis in the film's plane", "methods_and_checks": ["DFT, for one domain at 0 K, from structures that the learned potential PET-MAD proposed. Each functional has its own relaxations. Against measurements, the static permittivity of stress-free cells in r²SCAN+rVV10 had errors of −31 to +145% (8 values) in HfO2 and its alloys and −11 to +27% (6 values) in ZrO2 and its alloys."], "members": [{"member": "0%", "r²SCAN+rVV10": 59.4, "r²SCAN": 67.6, "PBEsol": 64.5, "LDA": 52.1}, {"member": "2%", "note": "In every method the tetragonal cell has distorted with the cell's own period, and only 0% of the Hf and Zr that could have eight bonds keep them. That can halve its permittivity.", "r²SCAN+rVV10": 20.8, "r²SCAN": 21.1, "PBEsol": 21.4, "LDA": 20.2}], "agreement": {"margin": 0.5, "all methods": {"on_each_member's_sign": {"agree": 2, "disagree": 0}, "on_each_pair's_order": {"agree": 1, "disagree": 0}}, "r²SCAN against r²SCAN+rVV10": {"on_each_member's_sign": {"agree": 2, "disagree": 0}, "on_each_pair's_order": {"agree": 1, "disagree": 0}, "mean_difference": 4.25, "mean_absolute_difference_as_percent_of_the_mean_size": 10.6, "mean_absolute_difference_in_changes_between_members_as_percent_of_their_mean_size": 20.5}, "PBEsol against r²SCAN+rVV10": {"on_each_member's_sign": {"agree": 2, "disagree": 0}, "on_each_pair's_order": {"agree": 1, "disagree": 0}, "mean_difference": 2.85, "mean_absolute_difference_as_percent_of_the_mean_size": 7.1, "mean_absolute_difference_in_changes_between_members_as_percent_of_their_mean_size": 11.7}, "LDA against r²SCAN+rVV10": {"on_each_member's_sign": {"agree": 2, "disagree": 0}, "on_each_pair's_order": {"agree": 1, "disagree": 0}, "mean_difference": -3.95, "mean_absolute_difference_as_percent_of_the_mean_size": 9.9, "mean_absolute_difference_in_changes_between_members_as_percent_of_their_mean_size": 17.4}}}]}